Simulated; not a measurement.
{"formula": "Ti5ZnIn2", "space_group": "I4/mmm", "property": "magnetic ground state among collinear orders", "method": {"name": "r²SCAN", "program": "dft", "known_error": "On metals with no moment on V to Ni or in an f shell in our tests, it told rightly whether a magnet has a net moment or is an antiferromagnet in 4 of 7, gave moments to 7 of 18 that have no magnetic order, and made weak magnets' moments several times too large. Its competing phases and elements may have used any of our builds. Put on one zero, their energies agreed within 0.13 meV per atom in nine of ten, but about one magnetic run in fifty ended in another state."}, "notes": ["The moments are spins alone, and a site's is that within a sphere whose radius is about 0.4 of its atom's shortest bond.", "A label such as Ti1 counts that element's sites, in the structure's order.", "r²SCAN can give a metal moments that are too large, or that the real one lacks, and can choose the wrong order."], "caution": "Some of these results are doubtful; see the notes after them.", "values": {"magnetic_order": "antiferromagnetic", "kind_of_order_is_decided_in_this_method": false, "net_moment_μB_per_formula_unit": 0.0, "site_moments_μB": {"Ti1": [0.55, -0.55], "Ti2": [0.64, -0.64]}, "list_of_orders": [{"order": "the ground state's order (spins opposed in all of the Ti1–Ti2 pairs at 2.86 Å, none of the Ti2–Ti2 pairs at 2.89 Å and all at 4.54 Å)", "energy_meV_per_magnetic_atom": -0.4}, {"order": "spins opposed in all of the Ti1–Ti2 pairs at 2.86 Å, none of the Ti2–Ti2 pairs at 2.89 Å and none at 4.54 Å", "energy_meV_per_magnetic_atom": 0}, {"order": "spins opposed in half of the Ti2–Ti2 pairs at 2.89 Å and none at 4.54 Å (0.7 μB on only 4/5 of the Ti)", "energy_meV_per_magnetic_atom": 6.0}]}, "structure": {"cell": {"a": 4.082, "c": 17.103}, "sites": [["Ti", "2a", 0, 0, 0], ["Ti", "8g", 0, 0.5, 0.1173], ["Zn", "2b", 0, 0, 0.5], ["In", "4e", 0, 0, 0.2499]], "relaxed_in": "r²SCAN", "starting_structure": "a calculated one from the Alexandria database"}, "ground_state": {"method": "r²SCAN", "program": "dft", "energy_above_hull_meV_per_atom": 68}, "notes_on_the_results": {"notes": ["By their coarse meshes of k-points, the list's energies can be several meV off.", "The magnetic order is undecided, since the lowest states are too close to rank with confidence. One of them has a net moment of 2.2 μB per formula unit, and the values are for another. Spins are opposed in all of the Ti1–Ti2 pairs at 2.86 Å and in none of the Ti2–Ti2 pairs at 2.89 Å. The spins form alternating (001) layers, 2.0 to 4.5 Å apart.", "This is the lowest state found from 15 collinear starts. The list's distances and energies, per Ti, are from rougher runs with fewer k-points, on the structure relaxed from parallel spins. With the full k-points, and relaxed only where that promised a gain, this state lies 9.7 meV per Ti below parallel spins. Relaxing this order promised next to no gain, so its structure is the one to which the parallel start relaxed. The list leaves out further states, from +6.4 up."]}}